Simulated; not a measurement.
{"formula": "Co7Si", "space_group": "Fm-3m", "property": "magnetic ground state among collinear orders", "method": {"name": "r²SCAN", "program": "dft", "known_error": "On metals of V to Ni other than oxides and halides in our tests, it told rightly whether a magnet has a net moment or is an antiferromagnet in 82 of 96, made strong magnets' net moments 14% too large on average, and gave moments to 13 of 22 that have no magnetic order. Its competing phases and elements may have used one too. Put on one zero, their energies agreed within 0.13 meV per atom in nine of ten, but about one magnetic run in fifty ended in another state."}, "notes": ["The moments are spins alone, and a site's is that within a sphere whose radius is about 0.4 of its atom's shortest bond.", "A label such as Co1 counts that element's sites, in the structure's order.", "Moments that are too large can reverse the polarisation's sign, as they do in iron.", "r²SCAN puts the magnetic metals Cr, Fe and Co too low in energy beside many of their compounds, so one that has been made can seem unstable, most of all where that element is among its competing phases.", "In our tests r²SCAN made most magnetic metals' net moments too large, a few by over half. A weak moment can be several times too large, and even a large one may not be real."], "caution": "Some of these results are doubtful; see the notes after them.", "structure": {"cell": {"a": 7.021}, "sites": [["Co", "4a", 0, 0, 0], ["Co", "24d", 0, 0.25, 0.25], ["Si", "4b", 0.5, 0.5, 0.5]], "relaxed_in": "r²SCAN", "starting_structure": "a calculated one from the Alexandria database"}, "values": {"magnetic_order": "ferromagnetic", "kind_of_order_is_decided_in_this_method": true, "net_moment_μB_per_formula_unit": 11.54, "magnetisation_T": 1.55, "site_moments_μB": {"Co1": 1.89, "Co2": 1.72, "Si": -0.05}, "spin_polarisation_at_fermi_level_percent": -33, "list_of_orders": [{"order": "parallel spins", "energy_meV_per_magnetic_atom": 0}, {"order": "spins opposed in 1/4 of the Co1–Co2 pairs at 2.48 Å and 1/4 of the Co2–Co2 pairs at 2.48 Å", "energy_meV_per_magnetic_atom": 119}, {"order": "spins opposed in 1/3 of the Co1–Co2 pairs at 2.48 Å and 1/3 of the Co2–Co2 pairs at 2.48 Å", "energy_meV_per_magnetic_atom": 157}, {"order": "spins opposed in all of the Co1–Co2 pairs at 2.48 Å and none of the Co2–Co2 pairs at 2.48 Å", "energy_meV_per_magnetic_atom": 160}]}, "ground_state": {"method": "r²SCAN", "program": "dft", "energy_above_hull_meV_per_atom": 53}, "notes_on_the_results": {"notes": ["By their coarse meshes of k-points, the list's energies can be several meV off.", "The polarisation is averaged over about 0.1 eV, and is negative since it favours the minority spin.", "This is the lowest state found from 11 collinear starts. The list's distances and energies, per Co, are from rougher runs with fewer k-points, on the structure relaxed from parallel spins. With the two compared states relaxed and with the full k-points, the best other state lies 104 meV per Co higher. The list leaves out further states, from +181 up."]}}